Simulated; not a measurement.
{"material": "amorphous SiO₂/largely crystalline HfO₂ with an oxide layer of 50% Dy and 50% Ti", "family": "dipole layers between amorphous silica and largely crystalline hafnia", "design": {"dopant": "Dy", "codopant": "Ti", "share": 50}, "added_cations_1e14_per_cm2": {"Dy": 3.63, "Ti": 3.63}, "method": "Learned potentials made this structure. NEP89 quenched the two films, and PET-MAD relaxed them, and then, with every mass set to 25 u, melted the middle of the stack at 5000 K, held it at 3200 K for 4.5 ps, cooled it to 1400 K in 9 ps and then to 100 K, and relaxed it. r²SCAN in our DFT code at 500 eV (PAW, Γ point, dipole correction) then relaxed it for up to 12 steps, towards 0.12 eV/Å. Atoms tagged 0 stayed where the potentials put them, and those tagged 2 moved as one body. The undoped stacks' and crystalline oxides' values were calculated beforehand in our DFT code, with the same PAW files. A threshold shift is the vacuum step of a blank, which is the same stack with a layer of HfO₂, less this stack's. The learned potential is poor for open 4f shells, so it melted Y in place of Dy, and only the DFT relaxation tells the two apart. There Dy is trivalent, with its 4f electrons held in the core, so their levels are left out of the gap.", "check_against_measurements": "This method missed its check: for six elements, differences between mean shifts were 0.32 V off, where 0.25 was allowed and predicting no change gives 0.44. That supports a large change's direction, and not its size. The other quantities are unchecked. Measured with Dy alone, in other stacks: about −0.25 V from a 1 nm cap, of which an unknown share reached the interface (Van Elshocht et al., Journal of Vacuum Science and Technology B 27, 209, 2009). Measured with Ti alone, in other stacks: about +0.25 V for 1 nm of its oxide (Maeng et al., Applied Physics Letters 96, 082905, 2010).", "limits": "There is no silicon channel, gate metal or fixed charge, and the layer was put at the interface by hand. The potentials have no explicit long-range electrostatics. PET-MAD's energies favour large dipoles more than r²SCAN's do, so it probably exaggerates differences between layers. The slab's free faces can set its gap. The melt's height is fixed by an assumed volume for each oxide, which the added thickness mostly repeats.", "note": "This is one small glass. Its step scatters from glass to glass by 0.6 to 1.2 V, depending on the layer, so only the mean of many is a prediction. A state's shares are as our DFT code divides it among the atoms, and another division would give other shares.", "caution": "Some of these results are doubtful; see the notes after them.", "zero_of_the_shifts": "The blank only adds HfO₂ to HfO₂, which should shift nothing, yet its vacuum step lies 0.26 ± 0.05 V from that of the stack with no layer, for an unknown cause. So the zero of these shifts is unsure by about that much, and those from the blank were mostly more negative than the measured ones. This layer's mean shift is negative from the blank and positive from the stack with no layer, so the calculation doesn't show which way it moves a threshold.", "threshold_shift_of_all_cells_V": {"mean": -0.219, "standard_error": 0.068, "cells": 127, "mean_from_the_stack_with_no_layer": 0.053}, "r2SCAN": {"vacuum_step_hafnia_less_silica_eV": -1.975, "slab_gap_eV": 3.131, "highest_filled_state_shares": {"O": 0.95, "Si": 0.02, "Hf": 0.01, "Ti": 0.0, "Dy": 0.02}, "lowest_empty_state_shares": {"O": 0.23, "Si": 0.0, "Hf": 0.05, "Ti": 0.72, "Dy": 0.0}, "threshold_shift_V": 0.199, "largest_force_left_eV_per_angstrom": 0.086, "dopants": {"Dy": {"effective_coordination_number": 5.33, "oxygen_bond_angstrom": 2.294, "share_of_its_oxygens_on_Si": 0.61, "share_of_its_oxygens_on_Hf": 0.5}, "Ti": {"effective_coordination_number": 4.0, "oxygen_bond_angstrom": 1.855, "share_of_its_oxygens_on_Si": 0.32, "share_of_its_oxygens_on_Hf": 0.68}}, "Si_O_Si_bridges": 38, "oxygens_on_one_Si": 20, "O_O_bonds": 0}, "structure_from_the_learned_potentials": {"cell_angstrom": [10.5, 10.5, 30.0], "elements": "O O Si O Si Si Si O O O O Si O O O O O O O Si O Si O Si O Si Si O O Si O Si O O O O O Si O O Si O Si Si O O Si O O O O Si Si O O O Si O Si O O O O O O O O Si O Si Si O O O O O Hf O O Hf Hf Hf O O Hf O O O O O Hf O O Hf Hf Hf Hf O O O O O Hf O Hf O O O Hf O O O O O O O Hf Hf Hf Hf Hf O Hf Hf O O O O O O Hf O O Hf O O O Hf O O Hf O O O O O Ti O Dy O O Ti Dy O O Dy O O O Dy O O O Ti O Ti", "tags": "1010111001001001011010101001001001000011101110100000010011100111011000101121211111112112222112121211112112212112222211111121211111112111122111111111111111111111111111", "positions_angstrom": [[1.382, 4.251, 12.032], [4.858, 1.587, 7.93], [5.154, 6.948, 9.841], [4.294, 5.002, 7.009], [0.071, 3.239, 11.898], [0.89, 3.744, 16.389], [1.734, 8.685, 12.309], [9.667, 4.363, 6.413], [8.791, 8.791, 8.556], [2.758, 9.662, 18.002], [9.619, 6.216, 8.076], [8.195, 3.984, 7.034], [4.783, 6.004, 11.083], [8.882, 0.385, 5.462], [7.023, 5.058, 6.678], [9.546, 3.86, 10.834], [2.601, 3.229, 6.197], [1.466, 3.106, 15.012], [6.842, 3.26, 10.837], [2.325, 1.642, 6.298], [1.759, 7.096, 11.775], [7.65, 1.052, 6.308], [0.597, 8.354, 16.563], [9.894, 7.629, 8.813], [3.032, 9.542, 11.823], [5.708, 5.776, 7.266], [1.197, 8.036, 6.537], [7.846, 7.676, 12.475], [0.794, 8.129, 8.134], [0.125, 5.529, 6.983], [6.474, 7.904, 10.282], [8.999, 10.402, 8.562], [2.305, 1.253, 7.901], [9.871, 3.108, 13.352], [0.942, 1.291, 5.555], [7.701, 0.554, 7.86], [5.988, 5.991, 8.853], [3.509, 1.893, 8.808], [5.218, 0.599, 12.131], [2.78, 1.504, 12.804], [1.549, 5.764, 12.721], [0.524, 9.231, 5.684], [3.661, 0.579, 11.764], [0.096, 9.868, 16.874], [2.798, 5.513, 13.783], [8.339, 3.732, 8.631], [7.13, 7.426, 13.938], [3.242, 3.494, 8.817], [4.696, 9.592, 7.374], [5.389, 7.23, 6.604], [7.774, 2.646, 6.255], [4.857, 0.524, 6.672], [4.173, 8.086, 7.281], [7.623, 5.579, 10.826], [3.883, 7.493, 8.775], [3.593, 0.827, 5.689], [8.077, 4.093, 10.2], [1.602, 8.521, 13.918], [7.84, 7.226, 10.934], [1.544, 5.079, 7.643], [6.196, 0.616, 5.774], [0.467, 1.729, 11.438], [0.29, 6.032, 13.72], [9.391, 7.37, 10.365], [0.556, 6.672, 5.916], [9.185, 0.344, 10.106], [9.876, 3.022, 16.222], [10.387, 0.167, 6.042], [2.803, 8.039, 6.421], [2.924, 4.26, 7.412], [10.032, 0.369, 11.498], [10.269, 0.291, 7.652], [5.035, 2.862, 21.296], [8.466, 1.139, 21.786], [6.107, 4.635, 22.714], [9.328, 10.311, 15.946], [1.832, 6.381, 23.691], [5.012, 6.372, 21.334], [8.102, 8.114, 17.836], [1.392, 6.484, 20.058], [6.762, 6.61, 17.94], [3.19, 1.138, 17.314], [6.684, 1.197, 14.863], [8.519, 8.082, 21.719], [9.517, 1.132, 23.469], [9.987, 6.435, 19.255], [10.252, 9.947, 18.506], [6.105, 1.134, 22.722], [8.303, 2.882, 23.816], [3.162, 8.133, 23.653], [6.995, 6.387, 22.096], [7.308, 3.496, 16.058], [0.533, 8.358, 20.358], [1.832, 9.878, 23.695], [4.106, 8.131, 21.807], [6.995, 2.884, 22.097], [1.4, 2.827, 19.893], [8.301, 6.377, 23.812], [2.304, 6.174, 18.309], [7.907, 1.394, 17.897], [5.818, 6.39, 13.544], [7.466, 6.532, 20.001], [9.519, 4.633, 23.456], [1.804, 3.28, 17.703], [3.155, 3.153, 13.845], [3.158, 1.13, 23.642], [0.08, 2.875, 22.753], [7.144, 4.003, 13.275], [6.995, 9.884, 22.1], [8.468, 4.76, 21.754], [2.546, 6.339, 21.817], [8.3, 9.878, 23.822], [0.08, 6.38, 22.756], [0.079, 9.878, 22.764], [6.104, 8.134, 22.723], [0.792, 4.628, 24.529], [4.114, 4.616, 21.842], [4.11, 1.14, 21.856], [5.543, 2.387, 15.961], [9.067, 4.723, 19.827], [1.332, 7.036, 15.298], [8.011, 4.818, 18.083], [9.517, 8.133, 23.465], [9.014, 8.225, 19.638], [3.16, 4.634, 23.641], [3.089, 8.091, 19.96], [2.825, 1.302, 19.427], [2.564, 10.0, 21.743], [3.657, 1.818, 15.355], [3.141, 4.279, 19.976], [3.674, 7.803, 17.936], [5.048, 9.895, 21.243], [0.792, 1.133, 24.538], [8.888, 1.193, 19.754], [8.195, 6.634, 14.838], [5.893, 6.066, 16.182], [5.54, 8.312, 17.726], [1.831, 2.88, 23.689], [0.791, 8.127, 24.536], [7.851, 9.932, 20.111], [1.702, 9.936, 19.811], [9.891, 2.992, 18.917], [0.415, 1.084, 20.352], [2.5, 2.721, 21.793], [7.73, 2.898, 20.2], [9.033, 0.588, 12.762], [3.616, 4.619, 18.29], [5.112, 0.651, 17.077], [10.393, 1.295, 14.626], [0.59, 4.6, 20.506], [4.417, 3.09, 17.68], [4.664, 5.944, 14.958], [8.784, 4.672, 14.558], [6.601, 8.715, 14.709], [3.479, 1.21, 10.252], [6.984, 9.87, 16.438], [4.842, 5.933, 18.539], [0.456, 9.551, 11.709], [0.634, 5.311, 16.265], [6.922, 1.655, 12.724], [1.203, 0.554, 16.46], [4.582, 4.105, 15.085], [3.307, 7.039, 15.973], [5.907, 4.676, 12.032], [4.63, 3.562, 12.472], [8.383, 3.071, 17.412]]}, "structure_after_r2SCAN": {"cell_angstrom": [10.5, 10.5, 30.0], "elements": "O O Si O Si Si Si O O O O Si O O O O O O O Si O Si O Si O Si Si O O Si O Si O O O O O Si O O Si O Si Si O O Si O O O O Si Si O O O Si O Si O O O O O O O O Si O Si Si O O O O O Hf O O Hf Hf Hf O O Hf O O O O O Hf O O Hf Hf Hf Hf O O O O O Hf O Hf O O O Hf O O O O O O O Hf Hf Hf Hf Hf O Hf Hf O O O O O O Hf O O Hf O O O Hf O O Hf O O O O O Ti O Dy O O Ti Dy O O Dy O O O Dy O O O Ti O Ti", "tags": "1010111001001001011010101001001001000011101110100000010011100111011000101121211111112112222112121211112112212112222211111121211111112111122111111111111111111111111111", "positions_angstrom": [[1.485, 4.433, 11.948], [4.858, 1.587, 7.93], [5.169, 6.987, 9.822], [4.294, 5.002, 7.009], [0.156, 3.445, 11.77], [0.958, 4.014, 16.257], [1.741, 8.863, 12.219], [9.667, 4.363, 6.413], [8.791, 8.791, 8.556], [2.86, 10.05, 17.873], [9.619, 6.216, 8.076], [8.195, 3.984, 7.034], [4.806, 6.087, 11.096], [8.882, 0.385, 5.462], [7.023, 5.058, 6.678], [9.675, 4.144, 10.716], [2.601, 3.229, 6.197], [1.551, 3.399, 14.886], [6.998, 3.329, 10.87], [2.325, 1.642, 6.298], [1.79, 7.287, 11.684], [7.65, 1.052, 6.308], [0.668, 8.686, 16.493], [9.894, 7.629, 8.813], [3.089, 9.672, 11.848], [5.708, 5.776, 7.266], [1.197, 8.036, 6.537], [7.929, 7.847, 12.41], [0.794, 8.129, 8.134], [0.125, 5.529, 6.983], [6.486, 7.962, 10.235], [8.999, 10.402, 8.562], [2.305, 1.253, 7.901], [9.937, 3.335, 13.212], [0.942, 1.291, 5.555], [7.701, 0.554, 7.86], [5.988, 5.991, 8.853], [3.509, 1.893, 8.808], [5.239, 0.717, 12.16], [2.764, 1.662, 12.794], [1.608, 5.96, 12.634], [0.524, 9.231, 5.684], [3.683, 0.712, 11.797], [0.158, 10.212, 16.751], [2.88, 5.728, 13.654], [8.339, 3.732, 8.631], [7.206, 7.691, 13.885], [3.242, 3.494, 8.817], [4.696, 9.592, 7.374], [5.389, 7.23, 6.604], [7.774, 2.646, 6.255], [4.857, 0.524, 6.672], [4.173, 8.086, 7.281], [7.634, 5.678, 10.784], [3.883, 7.493, 8.775], [3.593, 0.827, 5.689], [8.159, 4.208, 10.169], [1.528, 8.746, 13.822], [7.866, 7.329, 10.895], [1.544, 5.079, 7.643], [6.196, 0.616, 5.774], [0.485, 1.929, 11.274], [0.349, 6.218, 13.632], [9.438, 7.403, 10.371], [0.556, 6.672, 5.916], [9.16, 0.424, 10.081], [9.953, 3.298, 16.072], [10.387, 0.167, 6.042], [2.803, 8.039, 6.421], [2.924, 4.26, 7.412], [10.079, 0.552, 11.41], [10.269, 0.291, 7.652], [5.088, 3.286, 21.12], [8.512, 1.557, 21.615], [6.154, 5.055, 22.538], [9.409, 10.651, 15.806], [1.879, 6.801, 23.515], [5.066, 6.793, 21.17], [8.182, 8.506, 17.672], [1.47, 6.877, 19.882], [6.856, 6.99, 17.754], [3.283, 1.508, 17.209], [6.746, 1.521, 14.795], [8.568, 8.49, 21.547], [9.564, 1.552, 23.293], [10.064, 6.844, 19.101], [10.301, 10.32, 18.376], [6.153, 1.554, 22.546], [8.35, 3.302, 23.64], [3.209, 8.553, 23.477], [7.042, 6.807, 21.92], [7.394, 3.862, 15.927], [0.61, 8.749, 20.222], [1.88, 10.298, 23.519], [4.158, 8.551, 21.641], [7.043, 3.304, 21.921], [1.468, 3.226, 19.737], [8.348, 6.797, 23.636], [2.377, 6.559, 18.122], [7.971, 1.774, 17.756], [5.872, 6.707, 13.481], [7.528, 6.937, 19.822], [9.566, 5.053, 23.28], [1.875, 3.561, 17.568], [3.244, 3.388, 13.72], [3.205, 1.551, 23.466], [0.128, 3.295, 22.577], [7.232, 4.299, 13.236], [7.043, 10.305, 21.924], [8.514, 5.179, 21.578], [2.601, 6.754, 21.651], [8.348, 10.299, 23.646], [0.127, 6.8, 22.58], [0.127, 10.298, 22.588], [6.152, 8.554, 22.547], [0.84, 5.048, 24.353], [4.169, 5.038, 21.679], [4.146, 1.564, 21.649], [5.638, 2.755, 15.877], [9.138, 5.134, 19.658], [1.345, 7.33, 15.24], [8.112, 5.227, 17.901], [9.565, 8.553, 23.289], [9.084, 8.627, 19.472], [3.207, 5.054, 23.465], [3.156, 8.47, 19.785], [2.931, 1.684, 19.356], [2.623, 10.386, 21.583], [3.755, 2.129, 15.269], [3.188, 4.72, 19.818], [3.758, 8.197, 17.758], [5.101, 10.312, 21.06], [0.839, 1.553, 24.362], [8.951, 1.591, 19.596], [8.241, 6.89, 14.824], [5.862, 6.382, 16.092], [5.618, 8.699, 17.515], [1.878, 3.3, 23.513], [0.838, 8.547, 24.36], [7.906, 10.336, 19.953], [1.771, 10.32, 19.666], [9.959, 3.389, 18.768], [0.484, 1.478, 20.185], [2.556, 3.152, 21.624], [7.79, 3.312, 20.026], [9.14, 0.794, 12.71], [3.728, 5.059, 18.151], [5.21, 1.058, 17.028], [10.538, 1.562, 14.472], [0.65, 5.0, 20.346], [4.494, 3.516, 17.558], [4.68, 6.248, 14.816], [8.923, 4.948, 14.447], [6.731, 9.037, 14.593], [3.496, 1.262, 10.265], [7.054, 10.236, 16.316], [4.934, 6.36, 18.451], [0.521, 9.744, 11.56], [0.678, 5.582, 16.175], [6.956, 1.788, 12.647], [1.282, 0.876, 16.344], [4.658, 4.406, 14.934], [3.329, 7.399, 15.817], [6.001, 4.794, 11.991], [4.804, 3.556, 12.412], [8.471, 3.44, 17.27]]}, "notes_on_the_results": {"known_limit": "Where our DFT code holds a lanthanide's 4f shell in the core, it uses pslibrary's PAW files with an added f projector. That projector was set by agreement with VASP, so a repeat in VASP isn't wholly independent. "}, "run_times": ["melt and quench of 2 cells with the learned potential PET-MAD, 64 runs (166 atoms): 2,446 to 5,198 s each on 4 vCPUs (AMD EPYC, Intel Xeon).", "r²SCAN relaxation in our DFT code, 127 runs (166 atoms): 114 to 1,018 s each on 16 vCPUs (AMD EPYC, Intel Xeon).", "HSE06 single point in our DFT code, 4 runs (166 atoms): 541 to 1,932 s each on 16 vCPUs (AMD EPYC, Intel Xeon)."]}